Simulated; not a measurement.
{"formula": "Ti5Mn4Ir", "space_group": "P4/mmm", "property": "orbital make-up of the electronic states", "method": {"name": "r²SCAN, with Löwdin's projections of the states", "program": "our DFT code", "known_error": "In our tests on 61 crystals, our DFT code and VASP agreed within 0.05 eV on a centre and 1 point on a share nine times in ten, but another choice of orbitals often changes a share by 10 to 60% of itself, and typically moves a centre by 0.1 eV, or by 0.3 for an early metal's d and 0.7 for a metal's p."}, "notes": ["Our DFT code projects the states on free atoms' orbitals, made orthogonal by Löwdin's method, and our own script averages over energy, so counts and shares are approximate.", "A shell's centre is the mean energy of the middle 80% of its filled states, over all its element's atoms, and its marks are the means around their 10% and 90% points. Its count includes its share of the bonds, so a formally empty shell has one too.", "Energies are from the Fermi level, and states are counted down to −12 eV, or −17 for Ti 3d. A shell may have gaps between its marks, so its centre is a mean and needn't be a level. Weight in a distant band can pull a mark far out, and the centre too.", "Densities of states are of both spins, and are converged to about 5%, except beside narrow peaks and in dips. Those at the Fermi level are averaged over about 0.1 eV, so beside a steep edge they take in its tail.", "The rest of the states lies in shells that aren't named, such as most elements' outer s, or in no orbital, as between the atoms. Most metals' empty p shells aren't projected on, so their neighbours' counts and shares take in part of that weight.", "These states are calculated without spin–orbit coupling, which would split Ir 5d.", "The remaining notes are on the crystal's structure and ground state.", "r²SCAN can give a metal moments that are too large, or that the real one lacks, and can choose the wrong order."], "caution": "The crystal's structure or ground state is in some doubt; see the notes after the results.", "structure": {"cell": {"a": 3.011, "c": 15.172}, "sites": [["Ti", "1a", 0, 0, 0], ["Ti", "2g", 0, 0, 0.2035], ["Ti", "2g", 0, 0, 0.3926], ["Mn", "2h", 0.5, 0.5, 0.0994], ["Mn", "2h", 0.5, 0.5, 0.2992], ["Ir", "1d", 0.5, 0.5, 0.5]], "relaxed_in": "r²SCAN", "starting_structure": "a calculated one from the Alexandria database"}, "values": {"filled_shells": {"Ti 3d": {"electrons_per_atom": 2.9, "centre_eV": -1.89, "lower_mark_eV": -3.9, "upper_mark_eV": -0.5}, "Mn 3d": {"electrons_per_atom": 5.9, "centre_eV": -1.68, "lower_mark_eV": -3.0, "upper_mark_eV": -0.5}, "Ir 5d": {"electrons_per_atom": 8.0, "centre_eV": -3.67, "lower_mark_eV": -5.1, "upper_mark_eV": -1.8}}, "states_at_the_fermi_level_per_eV_per_atom": 0.67, "mean_states_per_eV_per_atom_in_ranges_from_the_fermi_level": {"−1.5 to 0 eV": 1.31, "−0.3 to 0 eV": 0.89, "0 to 0.3 eV": 0.48, "0 to 1.5 eV": 0.74}, "shares_at_the_fermi_level_percent": {"Mn 3d": 50, "Ti 3d": 32, "Ir 5d": 2, "the rest": 16}, "states_at_the_fermi_level_per_eV_per_atom_of_its_element": {"Ti 3d": 0.43, "Mn 3d": 0.84, "Ir 5d": 0.13}}, "ground_state": {"method": "r²SCAN", "program": "our DFT code", "energy_above_hull_meV_per_atom": 16, "magnetic_order": "antiferromagnetic", "kind_of_order_is_decided_in_this_method": false}, "notes_on_the_results": {"notes": ["Within 1.5 eV of the Fermi level the density of states, per eV and atom and averaged over about 0.1 eV, is highest (1.67) at −1.30 eV. Within 1.5 eV of the Fermi level it is lowest (0.39) at +0.50 eV.", "The remaining notes are on the crystal's structure and ground state.", "The magnetic order is undecided, since the lowest states are too close to rank with confidence."]}, "run_times": {"this_property": ["Our DFT code, r²SCAN single point with density of states (20 atoms, 432 k-points, 1,452-point k-mesh for the density of states, spin-polarised): 2.8 min on 16 vCPUs (AMD EPYC)."]}}